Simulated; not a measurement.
{"formula": "Na3MnOS3", "space_group": "Cmc2_1", "property": "relaxed structure and formation energy", "method": {"name": "r²SCAN", "program": "dft", "known_error": "On compounds other than oxides and halides in our tests, it missed measured formation enthalpies by 0.06 eV per atom and volumes by 1.6% on average. Its competing phases and elements may have used any of our builds. Put on one zero, their energies agreed within 0.13 meV per atom in nine of ten, but about one magnetic run in fifty ended in another state."}, "notes": ["A learned potential took the relaxation's first steps, and DFT finished it. No distortion of lower symmetry was looked for, except any that an order of spins or orbitals brings, so the crystal may be unstable against one.", "The hull is built from a list of measured and predicted phases of these elements, in the same method. Most of those were relaxed by a learned potential and then loosely by DFT, which in a few left the potential's cell as it was.", "In our tests the cohesive energies of 22 transition metals missed by 0.4 eV per atom on average, and a compound carries its elements' errors in proportion.", "A label such as Na1 counts that element's sites, in the structure's order.", "Our list of phases has no other structure of this formula, so none was compared.", "r²SCAN can choose the wrong magnetic order, or give one to a crystal that really has none."], "caution": "Some of these results are doubtful; see the notes after them.", "structure": {"cell": {"a": 9.606, "b": 11.672, "c": 5.896}, "sites": [["Na", "4a", 0, 0.1231, 0], ["Na", "8b", 0.2063, 0.3803, 0.0348], ["Mn", "4a", 0, 0.2959, 0.4259], ["O", "4a", 0, 0.3033, 0.1468], ["S", "4a", 0, 0.1185, 0.5195], ["S", "8b", 0.1846, 0.3712, 0.5511]], "relaxed_in": "r²SCAN", "before_relaxation": {"source": "a calculated one from the Open Quantum Materials Database", "space_group": "Cmc2_1", "cell": {"a": 9.622, "b": 11.668, "c": 5.99}, "sites": [["Na", "4a", 0, 0.1284, 0], ["Na", "8b", 0.2051, 0.3839, 0.0474], ["Mn", "4a", 0, 0.2947, 0.442], ["O", "4a", 0, 0.3053, 0.16], ["S", "4a", 0, 0.1136, 0.531], ["S", "8b", 0.1879, 0.3695, 0.572]]}}, "values": {"formation_energy_eV_per_atom": -1.234, "energy_above_hull_meV_per_atom": 129, "cohesive_energy_eV_per_atom": 3.5, "band_gap_eV": 1.1, "gap_is_direct": true, "least_direct_gap_eV": 1.1, "density_g_per_cm3": 2.37, "volume_Å3_per_atom": 20.66, "magnetic_order": "ferromagnetic", "kind_of_order_is_decided_in_this_method": true, "net_moment_μB_per_formula_unit": 2.0, "dimensions_of_bonding": 3, "is_polar": true, "nearest_neighbours_Å": {"Mn–O": 1.65, "Mn–S": 2.11, "Na–O": 2.27}, "neighbours": {"Na1": "1 O at 2.27 Å and 5 S at 2.82 to 3.06 Å [NaOS₅ octahedron, angles 69 to 113°]", "Na2": "1 O at 2.27 Å and 5 S at 2.82 to 3.12 Å [NaOS₅ octahedron, uneven bonds, angles 69 to 109°]", "Mn": "1 O at 1.65 Å and 3 S (2 at 2.11 and 1 at 2.14 Å) [MnOS₃ tetrahedron, angles 108 to 114°]", "O": "1 Mn at 1.65 Å and 3 Na at 2.27 Å", "S1": "1 Mn at 2.14 Å and 5 Na (3 at 2.82, 1 at 2.83 and 1 at 3.06 Å)", "S2": "1 Mn at 2.11 Å and 5 Na at 2.86 to 3.12 Å"}, "shortest_distances_of_other_pairs_Å": {"Na–Mn": 3.2, "Na–Na": 3.6}, "lowest_mixture_of_other_formulas": [{"formula": "NaMnS2", "space_group": "Pmn2_1", "share_of_atoms": 0.5, "formation_energy_eV_per_atom": -1.146, "structure_is_by_analogy": true}, {"formula": "Na2S", "space_group": "Fm-3m", "share_of_atoms": 0.281, "formation_energy_eV_per_atom": -1.274, "structure_is_from": "the Materials Project"}, {"formula": "Na2SO4", "space_group": "Fddd", "share_of_atoms": 0.219, "formation_energy_eV_per_atom": -1.969, "structure_is_from": "the Materials Project"}], "energy_above_that_mixture_meV_per_atom": 129}, "notes_on_the_results": {"notes": ["Through its 1 O and 5 S, Na1 shares edges with 10 Na and 1 Mn, and corners with 2 Na (Na–S–Na 178°) and 4 Mn. Through its 1 O and 5 S, Na2 shares edges with 8 Na and 2 Mn, and corners with 6 Na (Na–O/S–Na 121 to 176°) and 2 Mn. Through its 1 O and 3 S, Mn shares edges with 5 Na, and corners with 8 Na.", "The formation energy is relative to bcc Na, antiferromagnetic δ-Mn (lower in r²SCAN than its usual form), O₂ molecules and orthorhombic S₈.", "The band gap is direct, at a point near k = (0.11, 1, 0). Both edges of the gap belong to the majority spin. Here k is in the reciprocal axes of the conventional cell.", "Without a U, the gap in r²SCAN of a compound with moments on an open d shell can be several times too narrow."]}, "run_times": {"relaxation_and_ground_state": ["The learned potential PET-OMat, first guess at the structure, which DFT may not use (16 atoms): 9 s on 4 vCPUs (Intel Xeon).", "r²SCAN single point, 9 runs: from 14 s (16 atoms, 16 k-points, light settings) to 38 s (32 atoms, 8 k-points, spin-polarised, light settings) on 4 vCPUs (Intel Xeon), summing to 4.1 min.", "r²SCAN single point, 6 runs (spin-polarised): from 5 s (32 atoms, 8 k-points, light settings) to 2.5 min (64 atoms, 32 k-points) on 16 vCPUs, summing to 4.8 min.", "r²SCAN relaxation (16 atoms, 32 k-points, spin-polarised, 6 steps): 17 s on 16 vCPUs (Intel Xeon).", "r²SCAN single point with band energies, 4 runs (16 atoms, 128 k-points, spin-polarised): from 15 s (bands at 11 k-points) to 48 s (bands at 55 k-points) on 16 vCPUs, summing to 1.9 min.", "Together these used 2.1 vCPU-hours."]}}